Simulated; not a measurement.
{"formula": "KAg5S3", "space_group": "P-62c", "property": "doping limits", "method": {"name": "r²SCAN supercells of the charged native defects, at one k-point, corrected for their size, and set against HSE06's band edges", "program": "VASP 6.6.1, with our DFT code for the band edges and the permittivity, and pydefect 0.10.1 for the correction", "known_error": "Where two crystals' limits differed by 0.75 eV or more, the one with the lower value had reached the higher measured carrier density in 26 of 26 p-type pairs, mostly against three oxides, and 36 of 47 n-type ones, and in wide gaps the limits can be too hopeful by 0.7 eV or more."}, "notes": ["The limits are from vacancies of K, Ag and S; interstitial K, Ag and S; the antisites S on K, S on Ag, K on S and Ag on S. Of the sites of Ag, only three were calculated. Net charges are in brackets, with any spin. With its electrons paired, each is taken at its usual charges, or, if it has none, at growing charges of both signs, up to one that is too great for it, and beyond 4 only as far as its ions' full charges lead. Unpaired electrons are tried where one of those states has a level for them. A listed state needn't be the defect's stable one anywhere in the gap, and at a high charge may include carriers that the host traps beside it. The supercell has 108 atoms, and its images lie 13.4 Å apart. There, at one mean-value k-point, away from Γ, VASP relaxed 97 defect structures with PBEsol, and then, with r²SCAN, each defect's best at each charge that it held. A relaxation stops, often at its first step in the second functional, once it is predicted to gain under 4 meV more in the first or 8 meV in the second, and that gain is counted. One that runs out of steps may have up to 50 meV left. The size correction (after Kumagai and Oba) uses a static permittivity of 8.8 to 10.4 by axis.", "A limit is the Fermi level at which the first of these native defects costs nothing, and says nothing of whether a dopant dissolves or is shallow.", "The remaining notes are on the crystal's structure and ground state.", "r²SCAN puts Cu's and Ag's filled d levels too high, so such a compound's gap is typically 0.6 to 1.1 eV too narrow, and can close."], "structure": {"cell": {"a": 13.358, "c": 7.929}, "sites": [["K", "2a", 0, 0, 0], ["K", "4f", "1/3", "2/3", 0.0006], ["Ag", "6g", 0.475, 0, 0], ["Ag", "6h", 0.3085, 0.0036, 0.25], ["Ag", "6h", 0.3574, 0.3579, 0.25], ["Ag", "12i", 0.1541, 0.8208, 0.0004], ["S", "6h", 0.0895, 0.8728, 0.25], ["S", "6h", 0.1167, 0.5397, 0.25], ["S", "6h", 0.449, 0.2239, 0.25]], "relaxed_in": "r²SCAN", "starting_structure": "a measured one from the Crystallography Open Database"}, "values": {"host_band_gap_eV": 1.21, "p_type_limit_above_valence_band_eV": -0.04, "n_type_limit_below_conduction_band_eV": -0.39, "growth_for_these_limits": "the best for each doping", "are_only_lower_bounds": true}, "ground_state": {"method": "r²SCAN", "program": "our DFT code", "energy_above_hull_meV_per_atom": 0, "magnetic_order": "none"}, "notes_on_the_results": {"notes": ["Aligned by the mean electrostatic potential, HSE06's valence-band top lies 0.45 eV below r²SCAN's, and its conduction-band bottom 0.03 eV below r²SCAN's, whose gap is 0.79 eV with the supercell's settings. The chemical potentials are bounded by the crystal's competing phases, calculated in our DFT code with r²SCAN at 0 K. Any lower form of its own formula is ignored.", "p-type limit: −0.04 eV, counted from the valence-band top into the gap, and so inside the band. Only with the Fermi level there would interstitial Ag (+) cost nothing. By HSE06's edges that is too near the edge to tell whether p-type doping is hindered. This is in the growth that favours p-type doping most, with chemical potentials, counted from the elements at 0 K, of −2.48 eV for K, −0.23 eV for Ag and 0.00 eV for S, in equilibrium with solid AgS₂ (structure by analogy) and solid KS₃ from the Materials Project.", "In that growth, with the Fermi level at the valence-band top, the formation energies, in the order in which the donors would pin it, are 0.04 eV for interstitial Ag (+), 0.93 eV for S on Ag (+), 1.31 eV for interstitial K (+), 1.73 eV for Ag on S (+), 1.74 eV for the S vacancy (+, spin 1/2), 2.50 eV for S on K (+) and 3.06 eV for K on S (+). For a lower form of S on K (+) there is only a rough estimate from PBEsol, by which it would pin the Fermi level later. Interstitial Ag (+) has 3 S at 2.48 to 2.83 Å and 4 Ag at 2.79 to 2.95 Å.", "n-type limit: −0.39 eV, counted from the conduction-band bottom into the gap, and so inside the band. Only with the Fermi level there would the Ag vacancy (−) cost nothing. This is in the growth that favours n-type doping most, with chemical potentials, counted from the elements at 0 K, of −1.83 eV for K, 0.00 eV for Ag and −0.61 eV for S, in equilibrium with elemental Ag and solid K₂Ag₄S₃ from the Materials Project.", "In that growth, with the Fermi level at the conduction-band bottom, the formation energies, in the order in which the acceptors would pin it, are 0.39 eV for the Ag vacancy (−), 0.76 eV for the K vacancy (−), 2.59 eV for interstitial S (2−), 4.02 eV for S on K (3−), 4.45 eV for Ag on S (3−), 3.64 eV for Ag on S (2−, spin 1/2), 3.66 eV for S on K (2−, spin 1/2), 2.35 eV for interstitial S (−, spin 1/2), 2.41 eV for S on K (−) and 2.81 eV for Ag on S (−). Where a defect costs more at a greater charge, by these energies it never takes that charge with the Fermi level in the gap. Around the Ag vacancy (−), its 2 nearest S (at first 2.40 Å away) move about 0.05 Å outwards.", "The S vacancy (2+), S on K (3+), S on K (2+), S on Ag (3+), S on Ag (2+), K on S (3+), K on S (2+), Ag on S (3+) and Ag on S (2+) are left out, since each doesn't hold that charge here, and takes electrons from the valence band or from distant atoms. The S vacancy (2−), the S vacancy (−) and K on S (−) are left out, since each doesn't hold that charge here, and gives electrons to the conduction band or to distant atoms. Whether a defect holds a charge was tested only in PBEsol or r²SCAN, so a state that is left out might be held with the Fermi level between r²SCAN's band edge and HSE06's. The p-type limit lies beyond r²SCAN's own band edge, so such a state could pin the Fermi level sooner. Ag on K wasn't calculated, being neutral at the ions' usual charges. But such an added ion may take another charge, so a limit may be too hopeful. A hole or an electron in a wide orbital that is made of a band's own states is taken to move with that band's edge from r²SCAN to HSE06. The formation energies above include that change, which is 0.90 eV for S on K (+)."]}, "run_times": {"this_property": ["Our DFT code, r²SCAN single point (54 atoms, 12 k-points): 67 s on 4 vCPUs (Intel Xeon).", "Our DFT code, HSE06 single point, 2 runs (54 atoms, 12 k-points): 7.3 to 8.2 min each on 32 vCPUs (Intel Xeon).", "Our DFT code, r²SCAN single point with band energies (54 atoms, 36 k-points, bands at 4 k-points): 53 s on 16 vCPUs (Intel Xeon).", "Our DFT code, r²SCAN DFPT Γ-point phonons, permittivity and Born charges with their ground state (54 atoms, 36 k-points, 96-point k-mesh for the density and further k-points of its own for the field's response): 31 min on 16 vCPUs (Intel Xeon).", "pydefect, finite-size charge corrections, 114 runs: 1 to 4 s each on 4 vCPUs, summing to 5.2 min.", "Its runs, timed or not, include those on the perfect crystal, and any on an element, but not those behind its hull of competing phases."]}}